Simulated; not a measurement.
{"formula": "TaS2Br", "space_group": "Cmcm", "property": "orbital make-up of the electronic states", "method": {"name": "r²SCAN+rVV10, with Löwdin's projections of the states", "program": "our DFT code", "known_error": "In our tests on 61 crystals, our DFT code and VASP agreed within 0.05 eV on a centre and 1 point on a share nine times in ten, but another choice of orbitals often changes a share by 10 to 60% of itself, and typically moves a centre by 0.1 eV, or by 0.3 for an early metal's d and 0.7 for a metal's p."}, "notes": ["Our DFT code projects the states on free atoms' orbitals, made orthogonal by Löwdin's method, and our own script averages over energy, so counts and shares are approximate.", "A shell's centre is the mean energy of the middle 80% of its filled states, over all its element's atoms, and its marks are the means around their 10% and 90% points. Its count includes its share of the bonds, so a formally empty shell has one too.", "Energies are from the valence-band top, and states are counted down to −17 eV. A shell may have gaps between its marks, so its centre is a mean and needn't be a level. Weight in a distant band can pull a mark far out, and the centre too.", "The shares of the highest filled and the lowest empty state are means over any states that are degenerate with them. Those within 0.3 eV can differ, since a flatter band nearby can outweigh that state.", "The rest of the states lies in shells that aren't named, such as most elements' outer s, or in no orbital, as between the atoms. Most metals' empty p shells aren't projected on, so their neighbours' counts and shares take in part of that weight.", "These states are calculated without spin–orbit coupling, which would split Br 4p and Ta 5d."], "caution": "The crystal's structure or ground state is in some doubt; see the notes after the results.", "values": {"filled_shells": {"Ta 5d": {"electrons_per_atom": 3.6, "centre_eV": null, "lower_mark_eV": null, "upper_mark_eV": -1.7}, "S 3p": {"electrons_per_atom": 4.4, "centre_eV": -3.7, "lower_mark_eV": -6.4, "upper_mark_eV": -1.4}, "Br 4p": {"electrons_per_atom": 5.2, "centre_eV": -3.86, "lower_mark_eV": -6.1, "upper_mark_eV": -1.9}}, "shares_within_0.3_eV_of_the_valence_band_top_percent": {"S 3p": 70, "Br 4p": 13, "Ta 5d": 12, "the rest": 5}, "shares_within_0.3_eV_of_the_conduction_band_bottom_percent": {"Ta 5d": 67, "S 3p": 23, "Br 4p": 3, "the rest": 7}, "shares_of_the_highest_filled_state_percent": {"S 3p": 76, "Br 4p": 14, "Ta 5d": 5, "the rest": 5}, "shares_of_the_lowest_empty_state_percent": {"Ta 5d": 62, "S 3p": 30, "Br 4p": 1, "the rest": 7}}, "structure": {"cell": {"a": 3.415, "b": 12.758, "c": 7.625}, "sites": [["Ta", "4c", 0, 0.2391, 0.25], ["S", "8f", 0, 0.1659, 0.5715], ["Br", "4c", 0, 0.5759, 0.25]], "relaxed_in": "r²SCAN+rVV10", "starting_structure": "a calculated one from the Alexandria database"}, "ground_state": {"method": "r²SCAN+rVV10", "program": "our DFT code", "energy_above_hull_meV_per_atom": 20, "magnetic_order": "none"}, "notes_on_the_results": {"notes": ["Part of Ta 5d lies far down, among the s bands, which pull its lower mark down to −11.1 eV, and can pull its centre too, which comes out at −4.39 eV, so neither is given as a value.", "The remaining notes are on the crystal's structure and ground state.", "At its size, the gap in r²SCAN+rVV10 is typically 20 to 40% too narrow, by our tests, and can be under half the real one."]}, "run_times": {"this_property": ["Our DFT code, r²SCAN+rVV10 single point with density of states (8 atoms, 324 k-points, 2,312-point k-mesh for the density of states): 16 s on 16 vCPUs (Intel Xeon)."]}}